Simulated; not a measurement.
{"fragment": "CH2CHCHCH2", "formula": "C4H6", "face": "hexagonal MoSi₂(10-11)", "about": "Part of a network of reactions for the thermal atomic layer deposition of MoSi2 on itself. The slab was cut from the crystal at rev-vdW-DF2's lattice (a = 4.612, c = 6.600 Å), and is 6.8 Å thick, with its lowest 45% of atoms held and Si outermost. In rev-vdW-DF2 it had the lowest surface energy, by only 0.7%, of 24 endings of 6 low-index faces that aren't polar, each in its smallest cell, at chemical potentials midway between those of the film's equilibria with its two neighbouring solids. In rev-vdW-DF2's tests of this slab with Cl, CO and an adatom, a finer k-mesh than the energies' moved an energy of adsorption by up to 0.02 eV (1.5%), a wider cell (where the site was the same) by 0.02 eV (1.3%), and more held layers by 0.03 eV (2.0%), where the percentages are of those energies' mean size. The solid MoSi2 of a cycle's reactions is the usual form, against which this one's static energy is +0.028 eV an atom in rev-vdW-DF2. The film is taken to be this form of the crystal, though it may grow in another, or be amorphous.", "method": "Plane-wave PAW DFT. rev-vdW-DF2 made the structures and vibrations, from starts that learned potentials proposed, and r²SCAN+rVV10, optB88-vdW and RPBE are single points on those structures. optB88-vdW is close kin to rev-vdW-DF2, so their agreement shows little, and RPBE has no dispersion, so it binds large fragments too weakly. A star marks what is adsorbed. Each fragment is alone in its cell on a clean face, where a film that grows is crowded and rough. Energies are electronic, with no zero-point energy unless they say so. The slab is Mo18Si42, with its lowest 27 atoms held, in a cell of 1.07 nm² by 22.5 Å, with a dipole correction. Its k-mesh is 2×2 shifted for structures and 3×3 for energies, which are extrapolated from a Gaussian smearing of 0.2 eV. Each energy had a search for lower electronic states. rev-vdW-DF2's also tested for a magnet, and the other methods have spin only where it found one. Free molecules and solids were relaxed in rev-vdW-DF2 too, in cells and meshes of their own, and each method has one cutoff for them and the slab. Atoms count as bonded within 1.22 times the sum of their covalent radii plus 0.1 Å, and hollows of different stacking aren't told apart. Wavenumbers are with the slab held still, so by the reduced mass the stretch of a bond to one of its atoms is too low, by up to about half where that atom is much the lighter.", "search": "The learned potential PET-MAD relaxed 112 starts, which were made by docking it at random sites. It then tried 64 changes to the lowest. Another learned potential relaxed 144 more starts. DFT relaxed 5 of the proposed structures.", "known_errors": ["Against 9 binding energies of H, O and small molecules on Ru, Rh and Ir, derived from measurements, the mean absolute error was 0.33 eV (29% of the mean size) in rev-vdW-DF2, 0.49 (43%) in r²SCAN+rVV10, 0.33 (29%) in optB88-vdW and 0.29 (25%) in RPBE. In rev-vdW-DF2, all of them were too strong. RPBE's error is mostly that of NH₃ and two alkanes, which it binds too weakly or not at all. In rev-vdW-DF2, 7 differences between them of over 0.2 eV (0.61 on average) were 25% off, and 100% had the right sign. So rev-vdW-DF2 missed our pass mark (0.2 eV and 25%, with differences under 50% off and 85% right in sign). Trends between faces are barely tested. No measured case had a halogen, a precursor or a large ligand, or was on Mo or a compound.", "A random 75 early fragments were searched again, about three times as hard and from another seed. In rev-vdW-DF2 that found a state over 0.1 eV lower (3% of a mean formation energy) in 6 of them, by at most 0.8 eV. The larger ones among them had had about 50 to 65 starts on PET-MAD, where later ones have 112."], "adsorption_energy_eV": {"reaction": "CH2CHCHCH2(g) → CH2CHCHCH2*", "rev-vdW-DF2": -1.56, "r²SCAN+rVV10": -1.77, "optB88-vdW": -1.54, "RPBE": -0.59, "range": "1.18 eV, 86% of their mean size (0.23 eV without RPBE)", "signs": "agree"}, "formation_energy_eV": {"reaction": "4 CH4(g) → CH2CHCHCH2* + 5 H2(g)", "rev-vdW-DF2": 3.21, "r²SCAN+rVV10": 3.57, "optB88-vdW": 3.16, "RPBE": 4.48, "range": "1.32 eV, 37% of their mean size (0.41 eV without RPBE)", "signs": "agree"}, "desorption": {"about": "Whole, by detailed balance with an ideal gas, assuming that every collision sticks with no barrier, on 15 sites a nm². It may react sooner. The adsorbate's atoms vibrate harmonically on a rigid slab, with imaginary modes and those under 50 cm⁻¹ raised to that, which understates the entropy of what is loosely bound.", "°C": [200, 300, 400], "rev-vdW-DF2_zero_point_change_on_adsorbing_eV": 0.06, "free_energy_of_adsorption_at_10_Pa_eV": {"rev-vdW-DF2": [-0.15, 0.13, 0.41], "r²SCAN+rVV10": [-0.37, -0.09, 0.19], "optB88-vdW": [-0.14, 0.15, 0.43]}, "log10_rate_constant_per_s": {"rev-vdW-DF2": [2.4, 5.1, 7.0], "r²SCAN+rVV10": [0.1, 3.2, 5.4], "optB88-vdW": [2.6, 5.3, 7.2], "range": [2.5, 2.1, 1.8]}, "unbound_at_this_structure_or_too_weakly_bound_for_a_rate_in": ["RPBE"]}, "in_rev-vdW-DF2": {"bonded": "C to 1 Si (×2)", "bonds_to_the_slab_Å": {"C1–Si(s)": [1.98], "C8–Si(s)": [1.94]}, "own_bonds_Å": {"C1–C4": 1.48, "C4–C6": 1.35, "C6–C8": 1.5}, "bader_charge_e": -1.1, "bader_charges_e": {"C1": -0.57, "C4": -0.03, "C6": -0.04, "C8": -0.63}, "work_function_eV": {"clean": 5.07, "with_it": 4.65}, "largest_move_of_a_slab_atom_Å": 0.36, "wavenumbers_cm-1": "79 113 141 213 302 368 457 528 612 699 734 782 912 932 998 1051 1058 1084 1148 1211 1352 1386 1408 1590 2921 2943 2998 3009 3057 3076", "poses_and_their_eV_above_it_on_the_structures_mesh": [["C to 1 Si (×2)", 0.0], ["C to 1 Si (×2)", 0.09], ["C to 1 Si (×4)", 0.11], ["C to 1 Mo and 1 Si; H to 1 Mo; C to 1 Si (×3)", 0.15], ["C to 1 Si (×4)", 0.18]], "structure_Å": "C1 0.00 0.00 1.54; H2 1.07 -0.19 1.71; H3 -0.21 1.05 1.79; C4 -0.89 -0.96 2.24; H5 -1.86 -0.59 2.60; C6 -0.61 -2.27 2.35; H7 -1.34 -2.95 2.80; C8 0.65 -2.88 1.82; H9 0.71 -3.96 2.04; H10 1.56 -2.40 2.23; Si(s) -0.36 -0.22 -0.39; Si(s) 0.69 -2.55 -0.09"}, "run_times": ["a search for a fragment's poses with the learned potential PET-MAD (70 atoms): 570 s on 16 vCPUs (Intel Xeon).", "relaxations with a learned potential, and not DFT (70 atoms): 24 s on one shared H100.", "rev-vdW-DF2 relaxation of a slab, 6 runs (60 to 70 atoms): 35 to 163 s each on 16 vCPUs (AMD EPYC, Intel Xeon).", "rev-vdW-DF2 single point on a slab, with a search for lower electronic states, 3 runs (60 to 70 atoms): 17 to 202 s each on 16 vCPUs (AMD EPYC).", "r²SCAN+rVV10 single point on a slab, with a search for lower electronic states, 2 runs (60 to 70 atoms): 61 to 258 s each on 16 vCPUs (AMD EPYC, Intel Xeon).", "optB88-vdW single point on a slab, with a search for lower electronic states, 2 runs (60 to 70 atoms): 27 to 101 s each on 16 vCPUs (AMD EPYC, Intel Xeon).", "RPBE single point on a slab, with a search for lower electronic states, 2 runs (60 to 70 atoms): 19 to 34 s each on 16 vCPUs (AMD EPYC, Intel Xeon).", "rev-vdW-DF2 force constants of an adsorbate by finite differences in the DFT code, 2 runs (70 atoms): 253 to 467 s each on 16 vCPUs (AMD EPYC)."]}